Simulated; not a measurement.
{"material": "β-Al₀.₅In₀.₂₅Ga₁.₂₅O₃/β-Al₀.₅Ga₁.₅O₃ on β-Ga₂O₃(−201)", "family": "junctions of β-Ga₂O₃'s alloys", "design": {"substrate": "beta-Ga2O3", "face": "-201", "first": "beta-Al0.5In0.25Ga1.25O3", "second": "beta-Al0.5Ga1.5O3"}, "junction": "β-Al₀.₅In₀.₂₅Ga₁.₂₅O₃/β-Al₀.₅Ga₁.₅O₃ on β-Ga₂O₃(−201)", "structure": "β-gallia", "substrate": "β-Ga₂O₃", "face": "(−201)", "method": {"program": "dft", "version": "0.2.0 for most permittivities and relaxations of superlattices", "settings": "PAW at 520 eV. Each layer is relaxed in r²SCAN as a strained bulk crystal. Its band edges are those of a dielectric-dependent hybrid, which is PBE0 with its share of exact exchange set once to the inverse of the layer's electronic permittivity in r²SCAN. r²SCAN adds the shifts from a finer k-mesh and from spin–orbit coupling. The potentials at the atoms of an r²SCAN superlattice line up the two layers, whose middles are held while the interfaces relax, and the barriers are the mean of its two interfaces'."}, "check_against_measurements": {"summary": "The barrier for electrons was compared with 10 measured junctions of β-(Al,Ga)₂O₃ on β-Ga₂O₃ (Bhuiyan et al., 2020, 2021 and 2023; Wakabayashi et al., 2018), each a valence offset from photoemission plus measured gaps, with up to 52% Al, which was rounded to eighths. Its mean error was 0.07 eV in a value and 0.12 eV in a change between two junctions, but nine of the ten come from one laboratory and are uncertain by 0.15 to 0.2 eV, and four are on (100), which isn't offered here since its calculated value depends by up to 0.2 eV on where the alloy's cell is cut. The barrier for holes, on which the type of alignment rests, failed its check, and the face's effect, alloys with In or more Al, other substrates and the gaps are unchecked.", "properties": {"barrier for electrons": {"bar": "met", "least_change_taken_as_resolved": "0.2 eV"}}, "failed": {"barrier for holes": "an error in a change of 0.133 eV, against a bar of 0.06 and 0.125 for predicting no change"}}, "warnings": "An alloy is one small ordered cell, the interfaces are undoped, and the atoms don't vibrate. Whether a layer could be grown, or would relax its strain, separate or take another structure, is untested.", "definitions": "The barrier for electrons is the second layer's conduction edge less the first's, and that for holes is the first's valence edge less the second's. Of the four methods, the last is the result, and the only one that the check against measurements speaks of. The substrate only sets the lattice in the plane. Strain is positive under tension, against a lattice that in an alloy is interpolated linearly between calculated ones.", "barriers_from_the_first_layer_into_the_second_eV": {"r²SCAN": {"electrons": 0.033, "holes": 0.143}, "HSE06": {"electrons": 0.051, "holes": 0.149}, "dielectric-dependent hybrid": {"electrons": 0.062, "holes": 0.165}, "that hybrid with spin–orbit coupling": {"electrons": 0.061, "holes": 0.164}}, "calculated_alignment": "between straddling and staggered, as one barrier is under 0.1 eV", "layers": [{"material": "β-Al₀.₅In₀.₂₅Ga₁.₂₅O₃", "is_an_ordered_model_of_an_alloy": true, "strains_along_the_cell_vectors_in_the_plane_percent": [-0.81, -0.49], "principal_strains_in_the_plane_percent": [-0.81, -0.49], "strain_along_the_growth_percent": 0.56, "mean_bonds_A": {"In–O": 2.13, "Al–O": 1.953, "Ga–O": 1.993, "Ga–O in tetrahedra": 1.844}, "electronic_permittivity_r2scan": 3.59, "share_of_exact_exchange": 0.278, "orbitals_of_the_edges_r2scan": {"valence": {"O 2p": 0.983, "Ga 3d": 0.01}, "conduction": {"O 2s": 0.295, "O 2p": 0.065, "In 5s": 0.135, "Al 3s": 0.076, "Ga 4s": 0.415, "Ga 4p": 0.009}}, "gap_eV": {"r²SCAN": 3.067, "HSE06": 4.171, "dielectric-dependent hybrid": 5.182, "that hybrid with spin–orbit coupling": 5.183}, "structure_before_relaxing_A": {"symbols": ["O", "O", "O", "O", "O", "O", "O", "O", "O", "O", "O", "O", "In", "Al", "Ga", "Al", "Ga", "Ga", "Ga", "Ga"], "cell": [[14.736743, 0.0, 0.0], [0.0, 3.039, 0.0], [3.447411, 0.0, 4.710045]], "positions": [[3.297545, 0.0, 1.02208], [10.665917, 1.5195, 1.02208], [13.063611, 0.0, 1.03621], [5.695239, 1.5195, 1.03621], [8.222989, 0.0, 1.248162], [15.59136, 1.5195, 1.248162], [9.961166, 0.0, 3.461883], [2.592794, 1.5195, 3.461883], [5.120543, 0.0, 3.673835], [12.488915, 1.5195, 3.673835], [14.88661, 0.0, 3.687966], [7.518238, 1.5195, 3.687966], [5.031177, 0.0, 0.02826], [12.399549, 1.5195, 0.02826], [13.152977, 0.0, 4.681785], [5.784605, 1.5195, 4.681785], [14.73769, 0.0, 1.813368], [7.369318, 1.5195, 1.813368], [3.446465, 0.0, 2.896678], [10.814836, 1.5195, 2.896678]]}, "structure_after_relaxing_A": {"symbols": ["O", "O", "O", "O", "O", "O", "O", "O", "O", "O", "O", "O", "In", "Al", "Ga", "Al", "Ga", "Ga", "Ga", "Ga"], "cell": [[14.736743, 0.0, 0.0], [0.0, 3.039, 0.0], [3.454112, 0.0, 4.717903]], "positions": [[3.11031, 0.0, 1.056234], [10.776393, 1.5195, 0.9615], [13.049876, -0.0, 0.972454], [5.741629, 1.5195, 1.210007], [8.310127, 0.0, 1.256267], [15.54212, 1.5195, 1.235841], [10.129218, -0.0, 3.386073], [2.533009, 1.5195, 3.507521], [5.002428, 0.0, 3.795764], [12.593011, 1.5195, 3.669541], [14.956164, -0.0, 3.687212], [7.335273, 1.5195, 3.676792], [5.019824, -0.0, 0.00072], [12.425003, 1.5195, -0.020959], [13.24002, -0.0, 4.690929], [5.64737, 1.5195, 4.727805], [14.694509, -0.0, 1.818486], [7.435745, 1.5195, 1.824459], [3.382413, 0.0, 2.915677], [10.984115, 1.5195, 2.80671]]}}, {"material": "β-Al₀.₅Ga₁.₅O₃", "is_an_ordered_model_of_an_alloy": true, "strains_along_the_cell_vectors_in_the_plane_percent": [0.95, 1.06], "principal_strains_in_the_plane_percent": [0.95, 1.06], "strain_along_the_growth_percent": -0.75, "mean_bonds_A": {"Al–O": 1.952, "Ga–O": 2.0, "Ga–O in tetrahedra": 1.849}, "electronic_permittivity_r2scan": 3.57, "share_of_exact_exchange": 0.28, "orbitals_of_the_edges_r2scan": {"valence": {"O 2p": 0.984, "Ga 3d": 0.01}, "conduction": {"O 2s": 0.305, "O 2p": 0.045, "Al 3s": 0.078, "Ga 4s": 0.562, "Ga 4p": 0.009}}, "gap_eV": {"r²SCAN": 3.244, "HSE06": 4.371, "dielectric-dependent hybrid": 5.409, "that hybrid with spin–orbit coupling": 5.409}, "structure_before_relaxing_A": {"symbols": ["O", "O", "O", "O", "O", "O", "O", "O", "O", "O", "O", "O", "Al", "Ga", "Al", "Ga", "Ga", "Ga", "Ga", "Ga"], "cell": [[14.736743, 0.0, 0.0], [0.0, 3.039, 0.0], [3.377972, 0.0, 4.624077]], "positions": [[3.282477, 0.0, 1.003425], [10.650848, 1.5195, 1.003425], [13.048335, 0.0, 1.017297], [5.679963, 1.5195, 1.017297], [8.204587, 0.0, 1.22538], [15.572959, 1.5195, 1.22538], [9.910128, 0.0, 3.398696], [2.541756, 1.5195, 3.398696], [5.066381, 0.0, 3.60678], [12.434753, 1.5195, 3.60678], [14.832239, 0.0, 3.620652], [7.463867, 1.5195, 3.620652], [5.030761, 0.0, 0.027744], [12.399132, 1.5195, 0.027744], [13.083955, 0.0, 4.596332], [5.715583, 1.5195, 4.596332], [14.710956, 0.0, 1.78027], [7.342584, 1.5195, 1.78027], [3.40376, 0.0, 2.843807], [10.772131, 1.5195, 2.843807]]}, "structure_after_relaxing_A": {"symbols": ["O", "O", "O", "O", "O", "O", "O", "O", "O", "O", "O", "O", "Al", "Ga", "Al", "Ga", "Ga", "Ga", "Ga", "Ga"], "cell": [[14.736743, 0.0, 0.0], [0.0, 3.039, 0.0], [3.438344, 0.0, 4.616815]], "positions": [[3.378862, -0.0, 0.982559], [10.616387, 1.5195, 1.002012], [13.048662, 0.0, 1.018522], [5.714154, 1.5195, 0.951101], [8.254055, -0.0, 1.183468], [15.601822, 1.5195, 1.215454], [9.921033, 0.0, 3.433347], [2.573265, 1.5195, 3.401361], [5.126425, -0.0, 3.598293], [12.460933, 1.5195, 3.665714], [14.796225, 0.0, 3.634257], [7.5587, 1.5195, 3.614803], [5.054068, 0.0, 0.006472], [12.36268, 1.5195, 0.022532], [13.121019, -0.0, 4.610343], [5.812408, 1.5195, 4.594283], [14.721225, 0.0, 1.770674], [7.374949, 1.5195, 1.746745], [3.453862, -0.0, 2.846142], [10.800138, 1.5195, 2.87007]]}}], "superlattice": {"thicknesses_A": {"β-Al₀.₅Ga₁.₅O₃": 13.9, "β-Al₀.₅In₀.₂₅Ga₁.₂₅O₃": 14.2}, "atoms_held": [1, 4, 7, 10, 13, 16, 19, 22, 25, 28, 31, 34, 37, 40, 43, 46, 49, 52, 55, 58, 61, 64, 67, 70, 73, 76, 79, 82, 85, 88, 91, 94, 97, 100, 103, 106, 109, 112, 115, 118], "structure_before_relaxing_A": {"symbols": ["O", "O", "O", "O", "O", "O", "O", "O", "O", "O", "O", "O", "O", "O", "O", "O", "O", "O", "O", "O", "O", "O", "O", "O", "O", "O", "O", "O", "O", "O", "O", "O", "O", "O", "O", "O", "Al", "Al", "Al", "Ga", "Ga", "Ga", "Al", "Al", "Al", "Ga", "Ga", "Ga", "Ga", "Ga", "Ga", "Ga", "Ga", "Ga", "Ga", "Ga", "Ga", "Ga", "Ga", "Ga", "O", "O", "O", "O", "O", "O", "O", "O", "O", "O", "O", "O", "O", "O", "O", "O", "O", "O", "O", "O", "O", "O", "O", "O", "O", "O", "O", "O", "O", "O", "O", "O", "O", "O", "O", "O", "In", "In", "In", "Al", "Al", "Al", "Ga", "Ga", "Ga", "Al", "Al", "Al", "Ga", "Ga", "Ga", "Ga", "Ga", "Ga", "Ga", "Ga", "Ga", "Ga", "Ga", "Ga"], "cell": [[14.736743, 0.0, 0.0], [0.0, 3.039, 0.0], [5.940625, 0.0, 28.004154]], "positions": [[3.378862, 0.0, 0.982559], [6.817206, 0.0, 5.599374], [10.25555, 0.0, 10.216189], [10.616387, 1.5195, 1.002012], [14.054731, 1.5195, 5.618827], [2.756332, 1.5195, 10.235642], [13.048662, 0.0, 1.018522], [1.750263, 0.0, 5.635337], [5.188607, 0.0, 10.252152], [5.714154, 1.5195, 0.951101], [9.152498, 1.5195, 5.567916], [12.590842, 1.5195, 10.184731], [8.254055, 0.0, 1.183468], [11.692399, 0.0, 5.800283], [15.130743, 0.0, 10.417098], [0.865079, 1.5195, 1.215454], [4.303423, 1.5195, 5.832269], [7.741767, 1.5195, 10.449084], [9.921033, 0.0, 3.433347], [13.359377, 0.0, 8.050162], [16.797721, 0.0, 12.666977], [2.573265, 1.5195, 3.401361], [6.011609, 1.5195, 8.018176], [9.449953, 1.5195, 12.634991], [5.126425, 0.0, 3.598293], [8.564769, 0.0, 8.215108], [12.003113, 0.0, 12.831923], [12.460933, 1.5195, 3.665714], [15.899277, 1.5195, 8.282529], [4.600878, 1.5195, 12.899344], [14.796225, 0.0, 3.634257], [3.497826, 0.0, 8.251072], [6.93617, 0.0, 12.867887], [7.5587, 1.5195, 3.614803], [10.997044, 1.5195, 8.231618], [14.435388, 1.5195, 12.848433], [5.054068, 0.0, 0.006472], [8.492412, 0.0, 4.623287], [11.930756, 0.0, 9.240102], [12.36268, 1.5195, 0.022532], [1.064281, 1.5195, 4.639347], [4.502625, 1.5195, 9.256162], [13.121019, 0.0, 4.610343], [16.559363, 0.0, 9.227158], [5.260964, 0.0, 13.843973], [5.812408, 1.5195, 4.594283], [9.250752, 1.5195, 9.211098], [12.689096, 1.5195, 13.827913], [14.721225, 0.0, 1.770674], [3.422826, 0.0, 6.387489], [6.86117, 0.0, 11.004304], [7.374949, 1.5195, 1.746745], [10.813293, 1.5195, 6.36356], [14.251637, 1.5195, 10.980375], [3.453862, 0.0, 2.846142], [6.892206, 0.0, 7.462957], [10.33055, 0.0, 12.079772], [10.800138, 1.5195, 2.87007], [14.238482, 1.5195, 7.486885], [2.940083, 1.5195, 12.1037], [13.425342, 0.0, 14.906679], [16.879454, 0.0, 19.624582], [5.596823, 0.0, 24.342485], [6.354682, 1.5195, 14.811945], [9.808794, 1.5195, 19.529848], [13.262906, 1.5195, 24.247751], [8.628165, 0.0, 14.822899], [12.082277, 0.0, 19.540802], [15.536389, 0.0, 24.258705], [16.056661, 1.5195, 15.060452], [4.77403, 1.5195, 19.778355], [8.228142, 1.5195, 24.496258], [3.888416, 0.0, 15.106712], [7.342528, 0.0, 19.824615], [10.79664, 0.0, 24.542518], [11.120409, 1.5195, 15.086286], [14.574521, 1.5195, 19.804189], [18.028633, 1.5195, 24.522092], [5.707507, 0.0, 17.236518], [9.161619, 0.0, 21.954421], [12.615731, 0.0, 26.672324], [12.848041, 1.5195, 17.357966], [16.302153, 1.5195, 22.075869], [19.756265, 1.5195, 26.793772], [15.31746, 0.0, 17.646209], [18.771572, 0.0, 22.364112], [7.488941, 0.0, 27.082015], [8.1713, 1.5195, 17.519986], [11.625412, 1.5195, 22.237889], [15.079524, 1.5195, 26.955792], [10.534453, 0.0, 17.537657], [13.988565, 0.0, 22.25556], [17.442677, 0.0, 26.973463], [17.650305, 1.5195, 17.527237], [6.367674, 1.5195, 22.24514], [9.821786, 1.5195, 26.963043], [15.334856, 0.0, 13.851165], [4.052225, 0.0, 18.569068], [7.506337, 0.0, 23.286971], [8.003292, 1.5195, 13.829486], [11.457404, 1.5195, 18.547389], [14.911516, 1.5195, 23.265292], [8.818309, 0.0, 18.541374], [12.272421, 0.0, 23.259277], [15.726533, 0.0, 27.97718], [15.962402, 1.5195, 18.57825], [19.416514, 1.5195, 23.296153], [2.193258, 1.5195, 0.009902], [10.272798, 0.0, 15.668931], [13.72691, 0.0, 20.386834], [17.181022, 0.0, 25.104737], [17.750777, 1.5195, 15.674904], [6.468146, 1.5195, 20.392807], [9.922258, 1.5195, 25.11071], [13.697445, 0.0, 16.766122], [17.151557, 0.0, 21.484025], [5.868926, 0.0, 26.201928], [6.562404, 1.5195, 16.657155], [10.016516, 1.5195, 21.375058], [13.470628, 1.5195, 26.092961]]}, "structure_after_relaxing_A": {"symbols": ["O", "O", "O", "O", "O", "O", "O", "O", "O", "O", "O", "O", "O", "O", "O", "O", "O", "O", "O", "O", "O", "O", "O", "O", "O", "O", "O", "O", "O", "O", "O", "O", "O", "O", "O", "O", "Al", "Al", "Al", "Ga", "Ga", "Ga", "Al", "Al", "Al", "Ga", "Ga", "Ga", "Ga", "Ga", "Ga", "Ga", "Ga", "Ga", "Ga", "Ga", "Ga", "Ga", "Ga", "Ga", "O", "O", "O", "O", "O", "O", "O", "O", "O", "O", "O", "O", "O", "O", "O", "O", "O", "O", "O", "O", "O", "O", "O", "O", "O", "O", "O", "O", "O", "O", "O", "O", "O", "O", "O", "O", "In", "In", "In", "Al", "Al", "Al", "Ga", "Ga", "Ga", "Al", "Al", "Al", "Ga", "Ga", "Ga", "Ga", "Ga", "Ga", "Ga", "Ga", "Ga", "Ga", "Ga", "Ga"], "cell": [[14.736743, 0.0, 0.0], [0.0, 3.039, 0.0], [5.940625, 0.0, 28.004154]], "positions": [[3.317034, 0.0, 0.94008], [6.817206, 0.0, 5.599374], [10.235553, -0.0, 10.225274], [10.655848, 1.5195, 0.997782], [14.054731, 1.5195, 5.618827], [2.773708, 1.5195, 10.194066], [13.078074, 0.0, 0.997255], [1.750263, 0.0, 5.635337], [5.17464, -0.0, 10.278758], [5.673403, 1.5195, 0.932374], [9.152498, 1.5195, 5.567916], [12.564782, 1.5195, 10.160932], [8.186316, -0.0, 1.188228], [11.692399, 0.0, 5.800283], [15.140942, -0.0, 10.437934], [0.924014, 1.5195, 1.189073], [4.303423, 1.5195, 5.832269], [7.723728, 1.5195, 10.434803], [9.913704, 0.0, 3.422892], [13.359377, 0.0, 8.050162], [17.040306, 0.0, 12.588351], [2.581086, 1.5195, 3.404367], [6.011609, 1.5195, 8.018176], [9.372321, 1.5195, 12.654915], [5.115117, 0.0, 3.579519], [8.564769, 0.0, 8.215108], [11.892624, -0.0, 12.8822], [12.455195, 1.5195, 3.670672], [15.899277, 1.5195, 8.282529], [4.742126, 1.5195, 12.915858], [14.801201, 0.0, 3.615909], [3.497826, 0.0, 8.251072], [7.03572, -0.0, 12.88643], [7.546697, 1.5195, 3.61849], [10.997044, 1.5195, 8.231618], [14.243866, 1.5195, 12.787104], [5.007484, 0.0, -0.004439], [8.492412, 0.0, 4.623287], [11.911204, 0.0, 9.226458], [12.392113, 1.5195, -0.016704], [1.064281, 1.5195, 4.639347], [4.508179, 1.5195, 9.22956], [13.123559, 0.0, 4.596026], [16.559363, 0.0, 9.227158], [5.374654, -0.0, 13.862255], [5.800101, 1.5195, 4.582549], [9.250752, 1.5195, 9.211098], [12.540736, 1.5195, 13.898563], [14.760855, 0.0, 1.732581], [3.422826, 0.0, 6.387489], [6.863461, -0.0, 11.025537], [7.322595, 1.5195, 1.754414], [10.813293, 1.5195, 6.36356], [14.21694, 1.5195, 10.930048], [3.437244, 0.0, 2.806543], [6.892206, 0.0, 7.462957], [10.25299, -0.0, 12.095802], [10.801614, 1.5195, 2.863999], [14.238482, 1.5195, 7.486885], [3.14474, 1.5195, 12.019565], [13.478623, -0.0, 14.952368], [16.879454, 0.0, 19.624582], [5.612568, 0.0, 24.335233], [6.319626, 1.5195, 14.823557], [9.808794, 1.5195, 19.529848], [13.239909, 1.5195, 24.297719], [8.600978, -0.0, 14.845671], [12.082277, 0.0, 19.540802], [15.543402, 0.0, 24.236057], [16.099842, 1.5195, 15.057602], [4.77403, 1.5195, 19.778355], [8.249257, 1.5195, 24.524716], [3.959505, 0.0, 15.102896], [7.342528, 0.0, 19.824615], [10.779365, 0.0, 24.511086], [11.062486, 1.5195, 15.120345], [14.574521, 1.5195, 19.804189], [18.041042, 1.5195, 24.532659], [5.72483, -0.0, 17.258822], [9.161619, 0.0, 21.954421], [12.375531, -0.0, 26.757716], [12.846606, 1.5195, 17.362266], [16.302153, 1.5195, 22.075869], [19.829345, 1.5195, 26.774652], [15.334357, -0.0, 17.659669], [18.771572, 0.0, 22.364112], [7.595232, 0.0, 27.037807], [8.187672, 1.5195, 17.510758], [11.625412, 1.5195, 22.237889], [14.936176, 1.5195, 26.950194], [10.536482, -0.0, 17.55758], [13.988565, 0.0, 22.25556], [17.345734, 0.0, 26.956431], [17.66645, 1.5195, 17.51632], [6.367674, 1.5195, 22.24514], [9.999348, 1.5195, 27.014881], [15.362415, 0.0, 13.849335], [4.052225, 0.0, 18.569068], [7.52508, -0.0, 23.300737], [7.974908, 1.5195, 13.870206], [11.457404, 1.5195, 18.547389], [14.907068, 1.5195, 23.287939], [8.816642, -0.0, 18.557626], [12.272421, 0.0, 23.259277], [15.62104, 0.0, 27.964273], [15.976884, 1.5195, 18.589917], [19.416514, 1.5195, 23.296153], [2.336705, 1.5195, -0.05877], [10.230947, -0.0, 15.713411], [13.72691, 0.0, 20.386834], [17.173177, 0.0, 25.083478], [17.798909, 1.5195, 15.658725], [6.468146, 1.5195, 20.392807], [9.955634, 1.5195, 25.151167], [13.714845, -0.0, 16.808653], [17.151557, 0.0, 21.484025], [5.942513, 0.0, 26.185336], [6.565009, 1.5195, 16.668094], [10.016516, 1.5195, 21.375058], [13.271425, 1.5195, 26.178963]]}}, "run_times": ["r²SCAN relaxation of a strained layer in the DFT code, 2 runs (20 atoms): 26 to 30 s each on 16 vCPUs (AMD EPYC, Intel Xeon).", "r²SCAN bands and permittivity of a strained layer in the DFT code, 2 runs (20 atoms): 51 to 62 s each on 16 vCPUs (AMD EPYC).", "r²SCAN, HSE06, dielectric-dependent hybrid and spin–orbit levels of a strained layer in the DFT code, 2 runs (20 atoms): 37 to 83 s each on 16 vCPUs (AMD EPYC).", "r²SCAN relaxation of the superlattice (120 atoms): 111 s on 16 vCPUs (Intel Xeon)."]}